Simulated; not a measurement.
{"formula": "CuMnS2", "space_group": "Cm", "property": "magnetic ground state among collinear orders", "method": {"name": "r²SCAN", "program": "dft", "known_error": "On metals of V to Ni other than oxides and halides in our tests, it told rightly whether a magnet has a net moment or is an antiferromagnet in 82 of 96, made strong magnets' net moments 14% too large on average, and gave moments to 13 of 22 that have no magnetic order. Its competing phases and elements may have used any of our builds. Put on one zero, their energies agreed within 0.13 meV per atom in nine of ten, but about one magnetic run in fifty ended in another state."}, "notes": ["The moments are spins alone, and a site's is that within a sphere whose radius is about 0.4 of its atom's shortest bond.", "A label such as Cu2 counts that element's sites, in the structure's order.", "Another structure of this formula, one from OQMD in space group I-42d, lies 78 meV per atom below the crystal.", "Plain r²SCAN's moments in the antiferromagnetic metals that we tested were about right where the measured ones are large, but 1 to 2 μB too high where those are about 2 μB or less. Plain r²SCAN also gives moments, small or large, to many metals that have no magnetic order.", "Without a U, r²SCAN can turn an insulating sulfide or selenide with moments into a metal, as r²SCAN did GaV₄S₈ in our tests, though most such metals had no gap in HSE06 either."], "caution": "Some of these results are doubtful; see the notes after them.", "structure": {"cell": {"a": 14.789, "b": 3.549, "c": 5.836, "beta": 97.87}, "sites": [["Cu", "2a", 0, 0, 0], ["Cu", "2a", 0.0982, 0, 0.4067], ["Mn", "2a", 0.3647, 0, 0.0756], ["Mn", "2a", 0.7016, 0, 0.997], ["S", "2a", 0.1187, 0, 0.7919], ["S", "2a", 0.2389, 0, 0.2725], ["S", "2a", 0.5066, 0, 0.2791], ["S", "2a", 0.8491, 0, 0.8208]], "relaxed_in": "r²SCAN", "starting_structure": "a calculated one from the Alexandria database"}, "values": {"magnetic_order": "antiferromagnetic", "kind_of_order_is_decided_in_this_method": true, "net_moment_μB_per_formula_unit": 0.0, "site_moments_μB": {"Cu2": [0.16, -0.16], "Cu1": [0.06, -0.06], "Mn2": [3.63, -3.63], "Mn1": [3.58, -3.58], "S4": [0.05, -0.05], "S3": [0.09, -0.09], "S2": [0.09, -0.09], "S1": [0.11, -0.11]}, "list_of_orders": [{"order": "the ground state's order (spins opposed in all of the Mn1–Mn2 pairs at 2.98 Å, all at 5.07 Å and all of the Mn2–Mn2 pairs at 5.84 Å)", "energy_meV_per_magnetic_atom": -166}, {"order": "spins opposed in all of the Mn1–Mn2 pairs at 2.98 Å, all at 5.07 Å and none of the Mn2–Mn2 pairs at 5.84 Å", "energy_meV_per_magnetic_atom": -141}, {"order": "spins opposed in all of the Mn1–Mn2 pairs at 2.98 Å, none at 5.07 Å and all of the Mn2–Mn2 pairs at 5.84 Å", "energy_meV_per_magnetic_atom": -140}, {"order": "parallel spins", "energy_meV_per_magnetic_atom": 0}]}, "ground_state": {"method": "r²SCAN", "program": "dft", "energy_above_hull_meV_per_atom": 92}, "notes_on_the_results": {"notes": ["By their coarse meshes of k-points, the list's energies can be several meV off.", "The crystal's relaxation began in space group P1 with 8 atoms in the primitive cell, and ended within 0.03 Å of the higher symmetry of space group Cm.", "Spins are opposed in all of the Mn1–Mn2 pairs at 2.98 Å and in none of the Mn1–Mn1 pairs at 3.55 Å. The pairs that S bridges at over 140° are Cu–S–Mn at 4.62 Å (170°), all opposed.", "This is the lowest state found from 19 collinear starts. The list's distances and energies, per Mn, are from rougher runs with fewer k-points, on one structure close to the final one. With the two compared states relaxed and with the full k-points, this state lies 113 meV per Mn below parallel spins. The list leaves out further states, from −54 up."]}}